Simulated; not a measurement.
{"formula": "Y6GeTe3S2", "space_group": "C2/m", "property": "optical response and colour of a metal", "method": {"name": "r²SCAN+rVV10", "program": "dft", "known_error": "In our tests on 21 metals, its reflectance near 633 nm missed the measured one by 4 percentage points in the median, but by 19 to 28 in copper, TiN and AuAl₂, and in an earlier test by 38 in VN."}, "notes": ["The spectrum is that of independent particles, without local fields or spin–orbit coupling. The free electrons' damping isn't calculated, but taken as 0.1 eV. The transitions between bands are smeared by 0.1 eV, and their lifetimes, which would smooth peaks and dips, are left out.", "A reflectance is a flat surface's at normal incidence, and the colour is that of its mirror reflection in daylight. They and ε are means over polarisations. The film is free-standing and has that mean ε, and the sunlight is AM1.5G. The sphere is far smaller than the wavelength, and a value for a range is a mean over photon energy.", "The lowest plasmon is taken as the first energy at which ε₁ rises through zero with an ε₂ under 2, or under 5 if that zero is sharp. The strongest peak of energy loss can lie far higher. Over 8 eV ε₁ often grazes zero, so the plasmon can be many eV wide, and another zero could have counted. Its energy hasn't been tested against measurement."], "structure": {"cell": {"a": 7.121, "b": 12.331, "c": 7.39, "beta": 108.7}, "sites": [["Y", "4i", 0.2642, 0, 0.7888], ["Y", "8j", 0.2379, 0.1671, 0.2122], ["Ge", "2a", 0, 0, 0], ["Te", "2d", 0, 0.5, 0.5], ["Te", "4h", 0, 0.1662, 0.5], ["S", "4g", 0, 0.3332, 0]], "relaxed_in": "r²SCAN+rVV10", "starting_structure": "a calculated one from the Alexandria database"}, "values": {"unscreened_plasma_energy_of_free_electrons_eV": 3.55, "least_unscreened_plasma_energy_over_polarisations_eV": 2.53, "polarisation_of_plasmon_and_onset": "in the direction in which the crystal conducts best", "lowest_plasmon_eV": 16.46, "interband_onset_eV": null, "reflectance_percent": {"450 nm": 28, "550 nm": 30, "633 nm": 32, "650 nm": 32}, "permittivity_at_633_nm": {"ε1": 2.7, "ε2": 8.4}, "interband_ε2": {"0.5 eV": 42, "0.75 eV": 15, "1 eV": 5.5, "1.25 eV": 3.6, "1.5 eV": 8.5, "2 eV": 8.2, "3 eV": 6.6, "5 eV": 8.1}, "colour_CIELAB": {"L*": 62, "a*": 2, "b*": 4, "C*": 4}, "sunlight_absorbed_by_an_opaque_piece_percent": 57, "daylight_through_a_10_nm_film_percent": 50, "width_of_hyperbolic_range_eV": 0.58, "absorption_of_a_small_sphere_in_water_um2_per_um3": {"400 to 700 nm": 18, "700 to 1350 nm": 13}, "mean_interband_ε2_from_800_to_2500_nm": 12}, "ground_state": {"method": "r²SCAN+rVV10", "program": "dft", "energy_above_hull_meV_per_atom": 17, "magnetic_order": "none"}, "notes_on_the_results": {"notes": ["The free electrons' plasma energy is 3.55 eV (4.0 along b, 4.0 along a and 2.5 perpendicular to the ab plane). The plasmon is given for light polarised in the direction in which the crystal conducts best. That polarisation's ε₁ first rises through zero at 1.63 eV, but with an ε₂ of 5.0 that is too damped to count as a plasmon. With such a loss a zero counts only if its width is under a fifth of its energy, and this one's width is 1.56 eV. The lowest zero that is sharp, or has little loss, is the plasmon at 16.46 eV.", "Up to 8 eV, the mean ε₂ of the transitions between bands has local peaks of 42 at 0.5 eV, 11 at 1.7 eV and 8.6 at 4.5 eV. For light polarised in the direction in which the crystal conducts best, the ε₂ of the transitions between bands is already over 1 at 0.3 eV, the lowest energy that is looked at, so no onset is given. A clear window, in which it stays under 1 just above the plasmon, is looked for only where the plasmon lies under 5 eV.", "At 633 nm, by axis, ε is 2.2 + 5.8i at 13° from a, 2.5 + 5.5i along b and 3.3 + 14i at 32° from c. Depending on the polarisation, the reflectance runs from 26 to 45%, a contrast of 19 points.", "Between 0.5 and 5 eV, a small sphere of it in water absorbs with its most prominent peak at 1.40 eV, where its cross-section for each volume is 25 μm² per μm³ and ε is −3.6 + 3.9i for the polarisation that absorbs most. By 5 eV that cross-section has risen further, to 39. The sphere's plasmon needs ε₁ near −3.5 and a small ε₂.", "From 0.80 eV to 1.38 eV the crystal is hyperbolic: ε₁ is negative for one polarisation and positive for another, and in both larger in size than ε₂. The loss matters least at 1.04 eV, where ε is −17 + 7.5i along b and 11 + 2.5i perpendicular to the ab plane. Its lower end is set by the positive ε₁, and just beyond it ε is 3.3 + 3.4i perpendicular to the ab plane. Its upper end is set by the negative ε₁, and just beyond it ε is −3.9 + 3.9i along b."]}, "run_times": {"this_property": ["r²SCAN+rVV10 single point with independent-particle optics (12 atoms, 6×6×6 k-mesh, 186 bands, k·p interpolation between the k-points): 79 s on 16 vCPUs (AMD EPYC)."]}}